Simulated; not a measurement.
{"formula": "TmVO4", "space_group": "I4_1/amd", "property": "band gap", "method": {"name": "HSE06, without phonons or spin–orbit coupling", "program": "our DFT code"}, "notes": ["Real 4f levels can lie within the gap, and absorb light below it.", "The remaining notes are on the crystal's structure and ground state.", "Tm is calculated as trivalent, with its 4f electrons held in the core, so their moment and levels are left out. Its PAW file is pslibrary's, regenerated with an added f projector that was set by agreement with VASP."], "structure": {"origin_choice": 2, "cell": {"a": 7.026, "c": 6.214}, "sites": [["Tm", "4a", 0, 0.75, 0.125], ["V", "4b", 0, 0.25, 0.375], ["O", "16h", 0, 0.0639, 0.199]], "relaxed_in": "r²SCAN", "starting_structure": "a calculated one from the Materials Project"}, "values": {"band_gap_eV": 4.47, "gap_type": "direct", "valence_top_at": "Γ", "conduction_bottom_at": "Γ", "least_direct_gap_eV": 4.47}, "measured": ["Measured: band gap 3.7 eV (optical measurement)."], "ground_state": {"method": "r²SCAN", "program": "our DFT code", "energy_above_hull_meV_per_atom": 0, "band_gap_eV": 3.32, "magnetic_order_without_4f_moments": "none"}, "notes_on_the_results": {"on_the_method": {"known_error": "In our tests on 35 oxides of early transition metals to which it gave over 4 eV, HSE06's gap was always wider than the measured one, mostly an edge of absorption, by 1.0 eV on average."}}, "run_times": {"this_property": ["Our DFT code, HSE06 single point with band energies (12 atoms, 32 k-points, bands at 1 k-point): 19 s on 16 vCPUs (AMD EPYC)."]}}